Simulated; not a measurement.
{"formula": "HfB2", "space_group": "P6/mmm", "property": "the elastic constants, and the bulk, shear and Young's moduli, in a hybrid", "method": {"name": "small strains in a hybrid, starting from the crystal as relaxed in r²SCANh", "program": "dft", "run_in": "r²SCANh", "as_run": ["The DFT code strained the relaxed crystal in r²SCANh. Its stresses are corrected for a coarse k-mesh by runs of r²SCAN. r²SCAN has next to no gap there, so that correction is rough. With unscreened exchange a metal's shear constants may be further off."], "in_general": "The crystal is strained slightly along each independent direction, in the hybrid that relaxed it and its own magnetic order. Each cell's atoms are relaxed on a coarse k-mesh, and r²SCAN's change of stress on a fine one corrects for that, except in a magnetic or correlated insulator, or where a strain nearly closes r²SCAN's gap. The moduli are Hill's means at 0 K. The DFT code relaxes the crystal and each strained cell's atoms, and gives the stresses. Our own scripts combine them and fit the constants."}, "caution": "Some of these results are doubtful; see the notes after them.", "values": {"bulk_modulus_in_GPa": 261, "shear_modulus_in_GPa": 261, "Young's_modulus_in_GPa": 587}, "structure": {"cell": {"a": 3.133, "c": 3.479}, "sites": [["Hf", "1a", 0, 0, 0], ["B", "2d", "1/3", "2/3", 0.5]], "relaxed_in": "r²SCANh", "starting_structure": "a measured one from the Crystallography Open Database"}, "notes_on_the_results": {"notes": ["The DFT code strained the relaxed crystal in r²SCANh. Its stresses are corrected for a coarse k-mesh by runs of r²SCAN. r²SCAN has next to no gap there, so that correction is rough. With unscreened exchange a metal's shear constants may be further off.", "Elastic constants in GPa (atoms relaxed under strains of about 2%, x along a and y in the plane of a and b): C₁₁ = 637, C₁₂ = 63.0, C₁₃ = 121, C₃₃ = 471, C₄₄ = 277.", "A polycrystal, by Hill's mean: bulk modulus 261 GPa, shear modulus 261 GPa, Young's modulus 587 GPa, Poisson's ratio 0.12.", "With 1,210 k-points on the coarse mesh in place of 900, the bulk and shear moduli are 261 and 259 GPa, and single strains' stiffnesses move by up to 1%.", "Held at the hybrid's lattice and not its own, and with its atoms relaxed, r²SCAN gives a bulk modulus of 259 GPa and a shear modulus of 253 GPa."], "on_the_method": {"caveats": ["With 1,210 k-points on the coarse mesh in place of 900, the bulk and shear moduli are 261 and 259 GPa, and single strains' stiffnesses move by up to 1%."]}}, "run_times": {"this_calculation": ["r²SCAN relaxation in a fixed cell for the elastic constants, 5 runs (3 atoms, 11,109 k-points): from 3 s (1 step) to 52 s (3 steps) on 16 vCPUs, summing to 89 s.", "r²SCANh relaxation in a fixed cell for the elastic constants, 4 runs (3 atoms, 900 k-points): from 25 s (1 step) to 3.6 min (3 steps) on 16 vCPUs, summing to 8.3 min.", "r²SCAN single point for the elastic constants, 10 runs (3 atoms): from 1 s (1,210 k-points) to 12 s (11,109 k-points) on 4 vCPUs, summing to 49 s.", "r²SCAN single point for the elastic constants, 2 runs (3 atoms, 11,109 k-points): 7 to 9 s each on 16 vCPUs (AMD EPYC).", "r²SCANh single point for the elastic constants, 4 runs (3 atoms, 1,210 k-points): 20 to 91 s each on 16 vCPUs, summing to 3.4 min.", "Together these used 3.6 vCPU-hours."]}}